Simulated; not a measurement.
{"formula": "BaNdCuO2(BO3)", "space_group": "P4bm", "property": "band gap and magnetic moments under pressure", "method": {"name": "r²SCAN, from cells of slightly less and more volume with the shape and atoms relaxed, at 0 K", "program": "our DFT code", "known_error": "In our tests of r²SCAN on nine mostly stiff crystals without moments, the gap's dE/d ln V was on average 1.0 eV from the measured one and its dE/dP 7 meV per GPa, though a soft crystal's error per GPa can be many times that, and those tests say nothing of a magnet's slopes; none of those tests used our PAW files with 4f in the core."}, "notes": ["With 4f held in the core, the band edges are those of the other electrons, and the real crystal may have a 4f level between them.", "The remaining notes are on the crystal's structure and ground state.", "Nd is calculated as trivalent, with its 4f electrons held in the core, so their moment and levels are left out. Its PAW file is pslibrary's, regenerated with an added f projector that was set by agreement with VASP.", "r²SCAN can choose the wrong magnetic order, or give one to a crystal that really has none."], "caution": "Some of these results are doubtful; see the notes after them.", "values": {"gap_slope_with_pressure_meV_per_GPa": 5.7, "gap_slope_with_log_volume_eV": -0.65, "least_direct_gap_slope_with_log_volume_eV": 0.56, "log_moment_slope_with_log_volume": 0.0, "hydrostatic_bulk_modulus_GPa": 114}, "structure": {"cell": {"a": 5.519, "c": 7.502}, "sites": [["Ba", "2a", 0, 0, 0], ["Nd", "2a", 0, 0, 0.4936], ["Cu", "2b", 0.5, 0, 0.2706], ["B", "2b", 0.5, 0, 0.7592], ["O", "2b", 0.5, 0, 0.9438], ["O", "4c", 0.1553, 0.6553, 0.6711], ["O", "4c", 0.2524, 0.7524, 0.287]], "relaxed_in": "r²SCAN", "starting_structure": "a calculated one from the Materials Project"}, "ground_state": {"method": "r²SCAN", "program": "our DFT code", "energy_above_hull_meV_per_atom": 0, "band_gap_eV": 0.55, "magnetic_order_without_4f_moments": "antiferromagnetic"}, "notes_on_the_results": {"notes": ["With 2% less and more volume (steps of 0.02 in ln V), and the shape and atoms relaxed, in the same magnetic order, the pressure changes by +2.41 and −2.14 GPa, which is a bulk modulus of 114 GPa. Each 1% of volume changes a by 0.22% and c by 0.55%.", "The r²SCAN gap changes by +13 meV when squeezed and by −13 meV when stretched, so dE/d ln V is −0.65 eV and dE/dP is 5.7 meV per GPa.", "The least direct gap changes by −14 meV when squeezed and by +9 meV when stretched, so its dE/d ln V is 0.56 eV and its dE/dP is −4.9 meV per GPa.", "The integral of the spin density's size, which is 0.08 μB per atom, changes by −0.02% when squeezed and by −0.02% when stretched, so d ln m/d ln V is 0.00.", "A slope of under 1 eV in the volume is within the method's error, so even its sign is unsure.", "The remaining notes are on the crystal's structure and ground state.", "Without a U, the gap in r²SCAN of a compound with moments on an open d shell can be several times too narrow."]}, "run_times": {"this_property": ["Our DFT code, r²SCAN relaxation in a fixed cell, 5 runs (18 atoms, 245 k-points, spin-polarised): from 36 s (1 step) to 90 s (5 steps) on 16 vCPUs (AMD EPYC), summing to 5.8 min.", "Our DFT code, r²SCAN single point with band energies, 3 runs (18 atoms, 245 k-points, bands at 43 k-points, spin-polarised): 29 to 41 s each on 16 vCPUs (AMD EPYC), summing to 1.8 min.", "Together these used 2.0 vCPU-hours."]}}